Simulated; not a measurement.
{"formula": "Hg3BeTe4", "space_group": "I-42m", "property": "band gap", "method": {"name": "HSE06, without phonons or spin–orbit coupling, but for the values that name the coupling", "program": "dft"}, "notes": ["The change that spin–orbit coupling makes to the gap is from HSE06 made self-consistent with it.", "In our tests on 16 gaps under 4 eV, HSE06 with the coupling was 0.2 eV narrower than measured on average, and it can be 1 eV narrower in an ionic crystal.", "The remaining notes are on the crystal's structure and ground state.", "The ground state's two gaps alone don't show whether spin–orbit coupling has inverted the bands."], "values": {"band_gap_eV": 0.86, "gap_type": "direct", "valence_top_at": "Γ", "conduction_bottom_at": "Γ", "least_direct_gap_eV": 0.86, "band_gap_with_spin_orbit_eV": 0.56, "least_direct_gap_with_spin_orbit_eV": 0.56}, "structure": {"cell": {"a": 6.301, "c": 12.516}, "sites": [["Hg", "2a", 0, 0, 0], ["Hg", "4d", 0, 0.5, 0.25], ["Be", "2b", 0, 0, 0.5], ["Te", "8i", 0.2239, 0.2239, 0.386]], "relaxed_in": "r²SCAN+rVV10", "starting_structure": "a calculated one from the Alexandria database"}, "ground_state": {"method": "r²SCAN+rVV10", "program": "dft", "energy_above_hull_meV_per_atom": 14, "band_gap_eV": 0.44, "band_gap_with_spin_orbit_eV": 0.19, "magnetic_order": "none"}, "notes_on_the_results": {"on_the_method": {"known_error": "In our tests on 27 semiconductors to which it gave under 1 eV, HSE06 missed the measured gap by 0.2 eV on average."}}, "run_times": {"this_property": ["HSE06 single point with band energies (8 atoms, 75 k-points, bands at 1 k-point): 49 s on 16 vCPUs (AMD EPYC).", "HSE06+SOC single point (8 atoms, 75 k-points): 5.7 min on 16 vCPUs (Intel Xeon).", "HSE06+SOC single point with band energies (8 atoms, 75 k-points, bands at 3 k-points): 3.9 min on 32 vCPUs (AMD EPYC).", "Together these used 3.8 vCPU-hours."]}}